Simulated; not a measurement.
{"formula": "NiWO4", "space_group": "P2/c", "property": "a structure, formation energy and energy above competing phases from up to four learned potentials", "method": {"name": "a look by learned potentials, starting from the crystal as relaxed in r²SCAN+U (U = 2.4 eV on Ni and 3 eV on W)", "program": "UPET 0.3.1; MACE 0.3.16; ASE 3.30", "run_in": "the learned potential PET-OMATPES", "as_run": ["Learned potentials relaxed the crystal again, with its symmetry kept, so the structure and all values here come from their relaxations and not from DFT's. They give no moments and no gap. This is PET-OMATPES's structure."], "in_general": "Up to four learned potentials, and not DFT, relax the crystal, its elements and its likeliest competing phases: PET-MAD 1.6 and PET-OMATPES, which learned r²SCAN, and PET-OMat and MACE-MPA-0, which learned PBE. The first that suits it gives the values. None has dispersion or tells magnetic orders apart. For nine in ten dense, nonmagnetic crystals, volume was within 1% of r²SCAN's, and energy above competing phases within 25 meV per atom. ASE relaxes each structure, and our own scripts compare their energies. A gas is taken as a solid, with a fixed correction to r²SCAN's gas in the potentials that learned that functional."}, "notes": ["potential | learned from | space group | volume (Å³ per atom) | formation energy (eV per atom) | height above the lowest mixture (meV per atom) | height above the formula's lowest other listed structure (meV per atom)", "PET-OMATPES learned plain r²SCAN, with no Hubbard U and no fitted references, so its energies aren't on the scale of a ground state in r²SCAN+U.", "Fixed settings of the potentials' relaxations of a crystal and its competing phases, unless a run says otherwise: BFGS moves the atoms and the cell together, in steps of up to 0.15 Å, until the forces are under 0.003 eV/Å or ten energies in a row lie within 0.04 meV per atom. It stops after 300 steps, or fewer in a cell of over 20 atoms, and has then settled only if its energy moved by under 2 meV per atom in the last fifth of those steps."], "values": {"volume_in_a_learned_potential_at_its_own_relaxed_structure_in_Å³_per_atom": 10.62, "formation_energy_in_a_learned_potential_at_its_own_relaxed_structures_in_eV_per_atom": -1.938, "energy_above_competing_phases_in_a_learned_potential_at_its_own_relaxed_structures_in_meV_per_atom": -77}, "structure": {"cell": {"a": 4.611, "b": 5.674, "c": 4.918, "beta": 89.97}, "sites": [["Ni", "2e", 0, 0.1581, 0.25], ["W", "2f", 0.5, 0.6799, 0.25], ["O", "4g", 0.2421, 0.1227, 0.5967], ["O", "4g", 0.2809, 0.392, 0.068]], "relaxed_in": "r²SCAN+U (U = 2.4 eV on Ni and 3 eV on W)", "starting_structure": "a measured one from the Crystallography Open Database"}, "notes_on_the_results": {"notes": ["Learned potentials relaxed the crystal again, with its symmetry kept, so the structure and all values here come from their relaxations and not from DFT's. They give no moments and no gap. This is PET-OMATPES's structure.", "Relaxed NiWO₄: space group P2/c, 12 atoms in the primitive cell, 10.62 Å³ per atom, 7.99 g/cm³", "{\"group\": \"P2/c\", \"cell\": {\"a\": 4.583, \"b\": 5.659, \"c\": 4.912, \"beta\": 89.91}, \"sites\": [[\"Ni\", \"2e\", 0, 0.1557, 0.25], [\"W\", \"2f\", 0.5, 0.6794, 0.25], [\"O\", \"4g\", 0.2401, 0.1213, 0.5944], [\"O\", \"4g\", 0.2785, 0.3907, 0.0705]]}", "Neighbours: Ni has 6 O (2 at 2.03, 2 at 2.04 and 2 at 2.06 Å) [NiO₆ octahedron, angles 81 to 99°]. W has 6 O (2 at 1.81, 2 at 1.91 and 2 at 2.12 Å) [WO₆ octahedron, uneven bonds, angles 76 to 103°]. O1 has 1 W at 1.81 Å and 2 Ni at 2.03 and 2.06 Å. O2 has 2 W at 1.91 and 2.12 Å and 1 Ni at 2.04 Å. The shortest Ni–Ni distance is 3.02 Å, W–W 3.19 Å and Ni–W 3.48 Å.", "PET-OMATPES | r²SCAN | P2/c | 10.62 | −1.938 | −77 | −37", "PET-OMat | PBE | P2/c | 11.21 | not given | not given | −49", "MACE-MPA-0 | PBE | P2/c | 11.29 | not given | not given | −50", "Each potential's energies are on its own scale. It relaxed the elements too, and the listed phases that were likeliest to compete: 15 compounds of other formulas and one other structure of this formula. In PET-OMATPES the energy above these competing phases is −77 meV per atom, which is the height above the mixture.", "PET-MAD is left out, since it learned from calculations without spin. PET-OMat and MACE-MPA-0 learned the oxides and fluorides of Ni and W with a Hubbard U and the metal without, so those energies can't be compared. Given the above, the following numbers count as no result, and can be far off. PET-MAD gave a volume of 10.30 Å³ per atom, a formation energy of −1.781 eV per atom, a height of 132 meV per atom above the lowest mixture and a height of 35 meV per atom above the formula's lowest other listed structure. PET-OMat gave a formation energy of −0.291 eV per atom and a height of 94 meV per atom above the lowest mixture. MACE-MPA-0 gave a formation energy of −0.177 eV per atom and a height of 147 meV per atom above the lowest mixture.", "In PET-OMATPES, the lowest mixture is 67% WO₃ (from the Materials Project, space group Pbcn) and 33% NiO (from the Materials Project, space group Fm-3m), by atoms. In PET-OMat, it is 67% WO₃ (from the Materials Project, space group Pm-3m, relaxed from P4/nmm), 17% elemental Ni (space group Fm-3m) and 17% elemental O (based on a solid in space group C2/m), by atoms. In MACE-MPA-0, it is 67% WO₃ (from the Materials Project, space group P-1), 17% elemental Ni (space group Fm-3m) and 17% elemental O (based on a solid in space group Cmmm, relaxed from C2/m), by atoms. In PET-MAD, it is 48% W₂₅O₇₃ (from the Materials Project, space group P2/c), 34% Ni₁₇O₁₈ (structure by analogy, space group P-1) and 18% WO₃ (from the Materials Project, space group Pbcn), by atoms. In each potential, the formula's lowest other listed structure is NiWO₄ (structure by analogy, space group C2/m).", "Relaxing the crystal took 20 steps in PET-OMATPES (from PET-OMat's result), 15 steps in PET-OMat and 20 steps in MACE-MPA-0."]}, "run_times": {"this_calculation": ["The learned potentials MACE-MPA-0, PET-MAD, PET-OMat and PET-OMATPES, relaxation in each, 21 runs: from 22 s (15 atoms) to 97 s (32 atoms) on 4 vCPUs, summing to 17 min.", "The learned potentials MACE-MPA-0, PET-MAD, PET-OMat and PET-OMATPES, relaxation in each (196 atoms): 4.3 min on 16 vCPUs (AMD EPYC).", "Together these used 2.3 vCPU-hours."]}}